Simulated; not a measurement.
{"series": "Loss of NH2Me from MF4(NH2Me) as a neutral molecule, in the gas", "what_changes": "the central atom, M", "about": "These values are gathered from the members' own records, and the series may have further members that aren't given here. A pair of members is compared in the methods that have both. The methods disagree on it if two put it in opposite orders, each by more than any stated margin, and it's otherwise too close to tell if one is within that margin. Signs are counted likewise. A percentage is null where the mean size is within the margin. Agreement between methods doesn't show that they're right.", "quantities": [{"quantity": "the reaction's enthalpy at 298 K, in kJ/mol", "methods_and_checks": ["Single points, in Gaussian bases, on PBE0-D3(BJ) structures, with shared vibrational and spin–orbit terms. CCSD(T) is in a triple-zeta basis, with MP2's correction to quadruple zeta. A member may never have been made. The check that follows covers only the members that are marked as within it. On 25 measured binding enthalpies of neutral ligands (mostly CO on transition metals, and amines and ethers on group 13), ωB97M-V is off by a mean of 13 kJ/mol (12%), and misses the marks that were set beforehand."], "members": [{"member": "TiF4(NH2Me)", "ωB97M-V": 85.9, "PBE0-D3(BJ)": 83.9, "r²SCAN-D4": 87.7, "ωB97M(2)": 87.9, "CCSD(T)": 94.4}, {"member": "ZrF4(NH2Me)", "ωB97M-V": 104.1, "PBE0-D3(BJ)": 99.3, "r²SCAN-D4": 102.1, "ωB97M(2)": 105.4, "CCSD(T)": 108.4}, {"member": "HfF4(NH2Me)", "ωB97M-V": 111.1, "PBE0-D3(BJ)": 105.4, "r²SCAN-D4": 108.8, "ωB97M(2)": 113.4, "CCSD(T)": 112.3}, {"member": "SiF4(NH2Me)", "ωB97M-V": 50.7, "PBE0-D3(BJ)": 50.9, "r²SCAN-D4": 53.3, "ωB97M(2)": 47.6, "CCSD(T)": 43.7}, {"member": "GeF4(NH2Me)", "ωB97M-V": 87.5, "PBE0-D3(BJ)": 85.9, "r²SCAN-D4": 93.1, "ωB97M(2)": 85.7, "CCSD(T)": 84.6}, {"member": "SnF4(NH2Me)", "ωB97M-V": 130.7, "PBE0-D3(BJ)": 128.8, "r²SCAN-D4": 136.0, "ωB97M(2)": 130.8, "CCSD(T)": 131.0}], "agreement": {"margin": 4.0, "all methods": {"on_each_member's_sign": {"agree": 6, "disagree": 0}, "on_each_pair's_order": {"agree": 13, "disagree": 1, "too_close_to_tell": 1}}, "PBE0-D3(BJ) against ωB97M-V": {"on_each_member's_sign": {"agree": 6, "disagree": 0}, "on_each_pair's_order": {"agree": 14, "disagree": 0, "too_close_to_tell": 1}, "mean_difference": -2.63, "mean_absolute_difference_as_percent_of_the_mean_size": 2.8, "mean_absolute_difference_in_changes_between_members_as_percent_of_their_mean_size": 8.0}, "r²SCAN-D4 against ωB97M-V": {"on_each_member's_sign": {"agree": 6, "disagree": 0}, "on_each_pair's_order": {"agree": 14, "disagree": 0, "too_close_to_tell": 1}, "mean_difference": 1.83, "mean_absolute_difference_as_percent_of_the_mean_size": 3.4, "mean_absolute_difference_in_changes_between_members_as_percent_of_their_mean_size": 12.6}, "ωB97M(2) against ωB97M-V": {"on_each_member's_sign": {"agree": 6, "disagree": 0}, "on_each_pair's_order": {"agree": 14, "disagree": 0, "too_close_to_tell": 1}, "mean_difference": 0.133, "mean_absolute_difference_as_percent_of_the_mean_size": 1.9, "mean_absolute_difference_in_changes_between_members_as_percent_of_their_mean_size": 8.0}, "CCSD(T) against ωB97M-V": {"on_each_member's_sign": {"agree": 6, "disagree": 0}, "on_each_pair's_order": {"agree": 13, "disagree": 0, "too_close_to_tell": 2}, "mean_difference": 0.733, "mean_absolute_difference_as_percent_of_the_mean_size": 4.2, "mean_absolute_difference_in_changes_between_members_as_percent_of_their_mean_size": 20.3}}}, {"quantity": "the length of the bond that breaks, in Å", "methods_and_checks": ["Relaxed in PBE0-D3(BJ), in the DFT code. On 33 measured gas-phase bond lengths, PBE0-D3(BJ) is off by a mean of 0.009 Å (0.5%), and passes the marks that were set beforehand."], "members": [{"member": "TiF4(NH2Me)", "PBE0-D3(BJ)": 2.284}, {"member": "ZrF4(NH2Me)", "PBE0-D3(BJ)": 2.437}, {"member": "HfF4(NH2Me)", "PBE0-D3(BJ)": 2.406}, {"member": "SiF4(NH2Me)", "PBE0-D3(BJ)": 2.049}, {"member": "GeF4(NH2Me)", "PBE0-D3(BJ)": 2.096}, {"member": "SnF4(NH2Me)", "PBE0-D3(BJ)": 2.246}]}]}